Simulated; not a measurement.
{"formula": "Gd4Si3S12", "space_group": "P2_1/c", "property": "band gap", "method": {"name": "HSE06, without phonons or spin–orbit coupling", "program": "dft", "known_error": "In our tests on 150 semiconductors to which it gave 1 to 4 eV, HSE06 missed the measured gap by 0.3 eV on average, and was up to about 1 eV too narrow in ionic ones."}, "notes": ["The least direct gap is taken within one spin.", "HSE06 with spin–orbit coupling isn't set up here for magnets.", "Coordinates of k are in the reciprocal axes of the conventional cell.", "The remaining notes are on the crystal's structure and ground state.", "r²SCAN can choose the wrong magnetic order, or give one to a crystal that really has none."], "caution": "The crystal's structure or ground state is in some doubt; see the notes after the results.", "structure": {"cell": {"a": 9.966, "b": 11.102, "c": 17.31, "beta": 111.05}, "sites": [["Gd", "4e", 0.0151, 0.0181, 0.1254], ["Gd", "4e", 0.1019, 0.6246, 0.132], ["Gd", "4e", 0.3162, 0.6509, 0.9405], ["Gd", "4e", 0.4675, 0.24, 0.2894], ["Si", "4e", 0.024, 0.2149, 0.7337], ["Si", "4e", 0.2578, 0.6184, 0.5601], ["Si", "4e", 0.3976, 0.0507, 0.618], ["S", "4e", 0.0666, 0.5436, 0.8125], ["S", "4e", 0.0983, 0.7398, 0.4865], ["S", "4e", 0.1079, 0.2117, 0.8637], ["S", "4e", 0.1573, 0.6658, 0.3117], ["S", "4e", 0.1846, 0.2229, 0.191], ["S", "4e", 0.1843, 0.0558, 0.0275], ["S", "4e", 0.1927, 0.0243, 0.5247], ["S", "4e", 0.2642, 0.653, 0.6828], ["S", "4e", 0.381, 0.523, 0.2283], ["S", "4e", 0.4486, 0.064, 0.4061], ["S", "4e", 0.4577, 0.6551, 0.5526], ["S", "4e", 0.476, 0.2268, 0.6276]], "relaxed_in": "r²SCAN", "starting_structure": "a measured one from the Crystallography Open Database"}, "values": {"band_gap_eV": 3.22, "gap_type": "indirect", "valence_top_at": "zone-boundary point k = (0, 0.5, 0)", "conduction_bottom_at": "Γ", "least_direct_gap_eV": 3.32, "least_direct_gap_at": "Γ", "band_gap_with_spin_orbit_eV": null}, "ground_state": {"method": "r²SCAN", "program": "dft", "energy_above_hull_meV_per_atom": 0, "band_gap_eV": 2.32, "magnetic_order": "ferrimagnetic", "kind_of_order_is_decided_in_this_method": false}, "notes_on_the_results": {"notes": ["At their nearest, the two edges' k-points lie 0.28 Å⁻¹ apart.", "Both edges belong to the majority spin.", "The remaining notes are on the crystal's structure and ground state.", "The magnetic order is undecided, since the lowest states are too close to rank with confidence."]}, "run_times": {"this_property": ["HSE06 single point with band energies (76 atoms, 4 k-points, bands at 2 k-points, spin-polarised): 2.2 min on 32 vCPUs (AMD EPYC)."]}}